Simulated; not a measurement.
{"material": "amorphous SiO₂/largely crystalline HfO₂ with an oxide layer of 50% Ga and 50% V", "family": "dipole layers between amorphous silica and largely crystalline hafnia", "design": {"dopant": "V", "codopant": "Ga", "share": 50}, "added_cations_1e14_per_cm2": {"Ga": 3.63, "V": 3.63}, "method": "Learned potentials made this structure. NEP89 quenched the two films, and PET-MAD relaxed them, and then, with every mass set to 25 u, melted the middle of the stack at 5000 K, held it at 3200 K for 4.5 ps, cooled it to 1400 K in 9 ps and then to 100 K, and relaxed it. r²SCAN at 500 eV (PAW, Γ point, dipole correction) then relaxed it for up to 12 steps, towards 0.12 eV/Å. Atoms tagged 0 stayed where the potentials put them, and those tagged 2 moved as one body. The undoped stacks' and crystalline oxides' values were calculated beforehand in the DFT code, with the same PAW files. A threshold shift is the vacuum step of a blank, which is the same stack with a layer of HfO₂, less this stack's.", "check_against_measurements": "This method missed its check: for six elements, differences between mean shifts were 0.32 V off, where 0.25 was allowed and predicting no change gives 0.44. That supports a large change's direction, and not its size. The other quantities are unchecked. No measured shift was compared for Ga. No measured shift was compared for V.", "limits": "There is no silicon channel, gate metal or fixed charge, and the layer was put at the interface by hand. The potentials have no explicit long-range electrostatics. PET-MAD's energies favour large dipoles more than r²SCAN's do, so it probably exaggerates differences between layers. The slab's free faces can set its gap. The melt's height is fixed by an assumed volume for each oxide, which the added thickness mostly repeats.", "note": "This is one small glass. Its step scatters from glass to glass by 0.6 to 1.2 V, depending on the layer, so only the mean of many is a prediction. A state's shares are as the DFT code divides it among the atoms, and another division would give other shares.", "zero_of_the_shifts": "The blank only adds HfO₂ to HfO₂, which should shift nothing, yet its vacuum step lies 0.26 ± 0.05 V from that of the stack with no layer, for an unknown cause. So the zero of these shifts is unsure by about that much, and those from the blank were mostly more negative than the measured ones. This layer's mean shift is negative from the blank and positive from the stack with no layer, so the calculation doesn't show which way it moves a threshold.", "threshold_shift_of_all_cells_V": {"mean": -0.063, "standard_error": 0.073, "cells": 124, "mean_from_the_stack_with_no_layer": 0.216}, "r2SCAN": {"vacuum_step_hafnia_less_silica_eV": -1.351, "slab_gap_eV": 1.864, "highest_filled_state_shares": {"O": 0.95, "Si": 0.0, "Hf": 0.05, "Ga": 0.0, "V": 0.0}, "lowest_empty_state_shares": {"O": 0.26, "Si": 0.01, "Hf": 0.01, "Ga": 0.01, "V": 0.72}, "threshold_shift_V": -0.267, "largest_force_left_eV_per_angstrom": 0.095, "dopants": {"Ga": {"effective_coordination_number": 4.17, "oxygen_bond_angstrom": 1.874, "share_of_its_oxygens_on_Si": 0.43, "share_of_its_oxygens_on_Hf": 0.36}, "V": {"effective_coordination_number": 4.19, "oxygen_bond_angstrom": 1.748, "share_of_its_oxygens_on_Si": 0.18, "share_of_its_oxygens_on_Hf": 0.53}}, "Si_O_Si_bridges": 44, "oxygens_on_one_Si": 9, "O_O_bonds": 0}, "structure_from_the_learned_potentials": {"cell_angstrom": [10.5, 10.5, 29.0], "elements": "O O O O O O Si Si O Si Si O Si Si O O O Si O O O O O Si O Si O O O O O O Si O O Si Si Si O Si O O O O Si O O O Si O O Si Si Si O Si O O O Si O Si O O O Si O O O Si O O O Hf O Hf O O Hf O O O O O Hf Hf O O O O O O Hf O Hf O O O O Hf O O O O O O Hf Hf Hf Hf O O Hf O O O Hf Hf O O O Hf O O O Hf Hf Hf O Hf O O O Hf Hf O O Hf O O O O O Hf O O Ga O O O O Ga Ga Ga O O O V O O O V O O O O V V", "tags": "010010110101110000001111100001100101110110010101000011100010001111111111211221122212122212112112111122211112121122222122212122222121121112112111111111111111111111111111", "positions_angstrom": [[6.141, 8.973, 7.307], [1.597, 3.845, 13.571], [9.391, 1.949, 9.067], [10.166, 5.298, 6.261], [0.808, 7.67, 9.881], [6.963, 2.756, 8.419], [8.334, 3.193, 9.197], [1.031, 8.469, 13.907], [1.742, 6.793, 5.489], [4.395, 8.742, 10.487], [8.683, 5.002, 6.867], [8.95, 0.769, 11.18], [8.861, 2.307, 11.888], [3.973, 8.809, 14.916], [5.403, 3.307, 6.462], [3.148, 7.397, 7.666], [1.824, 9.548, 7.99], [3.17, 6.574, 6.261], [3.683, 3.306, 8.439], [4.172, 9.455, 9.056], [5.811, 9.029, 11.216], [6.003, 1.61, 14.966], [9.16, 6.664, 11.182], [3.547, 3.249, 10.077], [4.333, 7.105, 10.284], [0.199, 6.823, 6.011], [8.494, 9.266, 6.583], [4.538, 7.1, 5.533], [6.724, 8.22, 5.012], [1.971, 1.102, 12.449], [2.147, 3.625, 10.792], [7.877, 6.436, 6.646], [0.592, 8.653, 8.577], [10.247, 3.268, 11.671], [10.077, 9.801, 9.06], [9.041, 0.446, 9.562], [0.243, 7.024, 11.268], [6.298, 8.869, 12.755], [7.638, 0.006, 8.821], [7.744, 6.34, 11.918], [5.139, 8.539, 13.836], [3.407, 5.007, 6.513], [8.854, 4.558, 8.44], [0.986, 5.672, 11.751], [5.357, 8.448, 5.95], [7.785, 5.233, 13.101], [4.016, 9.436, 6.292], [3.761, 1.694, 10.509], [8.147, 7.855, 5.801], [7.968, 3.675, 6.182], [6.979, 1.038, 6.474], [7.304, 10.127, 7.295], [3.377, 0.736, 11.778], [5.245, 5.744, 9.978], [4.648, 1.067, 12.786], [4.506, 4.257, 7.428], [0.11, 7.644, 7.413], [5.345, 5.358, 8.342], [7.38, 7.699, 12.761], [3.329, 9.028, 7.74], [9.567, 7.525, 5.033], [6.842, 2.643, 6.81], [8.0, 3.237, 10.774], [6.916, 10.276, 13.236], [3.36, 9.631, 11.412], [6.126, 1.176, 13.386], [4.584, 4.4, 10.629], [0.59, 7.202, 14.89], [6.672, 6.022, 10.715], [1.106, 4.068, 11.94], [0.553, 8.128, 12.416], [7.2, 9.028, 16.816], [10.409, 3.651, 23.986], [3.256, 9.605, 18.632], [6.757, 7.6, 20.008], [10.408, 10.341, 22.461], [5.158, 9.223, 22.174], [6.826, 5.142, 20.218], [5.101, 6.366, 19.643], [5.157, 6.501, 21.975], [5.158, 3.971, 22.165], [6.906, 3.652, 23.984], [3.81, 2.822, 20.19], [8.658, 9.226, 22.168], [5.267, 1.555, 19.856], [6.908, 5.09, 22.455], [10.41, 6.457, 23.926], [10.406, 1.208, 23.938], [7.037, 2.563, 20.007], [1.657, 9.221, 22.169], [3.375, 2.795, 15.822], [3.484, 5.501, 20.451], [1.657, 7.749, 23.558], [3.374, 6.26, 18.113], [4.698, 1.475, 16.452], [8.659, 3.976, 22.172], [10.293, 10.452, 20.268], [5.588, 5.668, 15.395], [8.552, 5.327, 18.291], [6.594, 9.205, 18.833], [5.166, 1.25, 21.977], [8.658, 6.503, 21.972], [3.405, 8.897, 23.988], [6.76, 10.483, 20.37], [1.795, 8.219, 19.501], [5.659, 5.462, 17.899], [7.013, 3.918, 18.416], [1.658, 2.502, 23.563], [8.48, 6.51, 19.903], [5.157, 7.75, 23.561], [9.773, 8.687, 16.719], [10.373, 5.53, 20.178], [10.41, 5.088, 22.455], [3.408, 6.454, 23.93], [1.662, 6.498, 21.972], [10.406, 8.898, 23.985], [3.408, 10.335, 22.46], [0.156, 9.173, 18.764], [6.907, 6.458, 23.929], [6.908, 8.899, 23.987], [8.659, 1.256, 21.977], [2.01, 2.196, 19.923], [1.66, 3.969, 22.168], [7.839, 0.348, 18.252], [3.409, 3.648, 23.985], [3.409, 5.087, 22.455], [8.657, 7.753, 23.557], [5.159, 2.504, 23.559], [3.41, 1.206, 23.93], [8.819, 1.461, 19.758], [1.654, 1.249, 21.98], [4.713, 8.284, 18.968], [7.776, 3.772, 15.73], [6.908, 10.341, 22.462], [10.274, 4.151, 18.343], [0.411, 6.32, 17.649], [7.276, 2.282, 12.94], [8.658, 2.503, 23.564], [3.975, 10.243, 15.675], [10.446, 2.655, 19.891], [6.912, 1.209, 23.937], [8.644, 6.413, 15.75], [2.402, 1.254, 18.129], [1.856, 6.109, 19.532], [8.412, 0.705, 15.558], [5.534, 2.609, 17.899], [1.248, 0.655, 16.732], [5.039, 0.167, 18.202], [8.94, 8.266, 19.099], [2.949, 5.234, 15.694], [0.359, 9.842, 14.388], [8.161, 2.357, 14.716], [7.334, 5.325, 14.862], [0.66, 1.002, 13.686], [4.132, 7.724, 16.136], [1.737, 9.44, 17.29], [10.147, 0.424, 17.686], [1.961, 3.674, 15.315], [3.369, 0.179, 20.305], [2.625, 8.54, 14.086], [1.72, 4.093, 18.976], [8.515, 10.127, 16.79], [1.208, 1.74, 15.294], [8.738, 2.824, 18.133], [0.68, 3.949, 16.397], [9.531, 1.903, 13.471], [4.27, 6.01, 16.503], [10.085, 7.045, 16.28]]}, "structure_after_r2SCAN": {"cell_angstrom": [10.5, 10.5, 29.0], "elements": "O O O O O O Si Si O Si Si O Si Si O O O Si O O O O O Si O Si O O O O O O Si O O Si Si Si O Si O O O O Si O O O Si O O Si Si Si O Si O O O Si O Si O O O Si O O O Si O O O Hf O Hf O O Hf O O O O O Hf Hf O O O O O O Hf O Hf O O O O Hf O O O O O O Hf Hf Hf Hf O O Hf O O O Hf Hf O O O Hf O O O Hf Hf Hf O Hf O O O Hf Hf O O Hf O O O O O Hf O O Ga O O O O Ga Ga Ga O O O V O O O V O O O O V V", "tags": "010010110101110000001111100001100101110110010101000011100010001111111111211221122212122212112112111122211112121122222122212122222121121112112111111111111111111111111111", "positions_angstrom": [[6.141, 8.973, 7.307], [1.744, 3.718, 13.322], [9.391, 1.949, 9.067], [10.166, 5.298, 6.261], [0.893, 7.653, 9.828], [6.963, 2.756, 8.419], [8.335, 3.19, 9.185], [1.216, 8.275, 13.726], [1.742, 6.793, 5.489], [4.47, 8.674, 10.432], [8.683, 5.002, 6.867], [8.98, 0.748, 11.159], [8.868, 2.29, 11.853], [4.112, 8.555, 14.628], [5.403, 3.307, 6.462], [3.148, 7.397, 7.666], [1.824, 9.548, 7.99], [3.17, 6.574, 6.261], [3.683, 3.306, 8.439], [4.172, 9.455, 9.056], [5.959, 8.891, 11.015], [6.172, 1.307, 14.875], [9.242, 6.517, 10.973], [3.574, 3.205, 10.049], [4.334, 7.046, 10.27], [0.199, 6.823, 6.011], [8.494, 9.266, 6.583], [4.538, 7.1, 5.533], [6.724, 8.22, 5.012], [1.992, 0.993, 12.271], [2.111, 3.547, 10.616], [7.877, 6.436, 6.646], [0.592, 8.653, 8.577], [10.246, 3.256, 11.601], [10.077, 9.801, 9.06], [9.044, 0.444, 9.548], [0.285, 6.964, 11.162], [6.469, 8.729, 12.542], [7.638, 0.006, 8.821], [7.856, 6.204, 11.766], [5.321, 8.343, 13.602], [3.407, 5.007, 6.513], [8.854, 4.558, 8.44], [1.068, 5.64, 11.661], [5.357, 8.448, 5.95], [7.952, 5.062, 12.904], [4.016, 9.436, 6.292], [3.84, 1.661, 10.471], [8.147, 7.855, 5.801], [7.968, 3.675, 6.182], [6.979, 1.038, 6.474], [7.304, 10.127, 7.295], [3.453, 0.674, 11.708], [5.246, 5.696, 9.97], [4.695, 1.024, 12.739], [4.506, 4.257, 7.428], [0.11, 7.644, 7.413], [5.345, 5.358, 8.342], [7.583, 7.592, 12.592], [3.329, 9.028, 7.74], [9.567, 7.525, 5.033], [6.842, 2.643, 6.81], [7.99, 3.218, 10.755], [7.008, 10.174, 12.983], [3.508, 9.565, 11.417], [6.202, 1.037, 13.258], [4.576, 4.363, 10.638], [0.816, 6.913, 14.57], [6.699, 5.944, 10.646], [1.125, 4.027, 11.782], [0.496, 8.111, 12.301], [7.467, 8.59, 16.419], [10.696, 3.215, 23.546], [3.553, 9.122, 18.173], [7.038, 7.177, 19.623], [10.694, 9.906, 22.021], [5.444, 8.788, 21.733], [7.106, 4.722, 19.772], [5.396, 5.939, 19.246], [5.443, 6.066, 21.534], [5.445, 3.536, 21.724], [7.192, 3.216, 23.543], [4.048, 2.35, 19.824], [8.944, 8.791, 21.728], [5.58, 1.151, 19.444], [7.194, 4.654, 22.014], [10.696, 6.022, 23.486], [10.692, 0.772, 23.498], [7.351, 2.144, 19.526], [1.943, 8.786, 21.729], [3.579, 2.645, 15.449], [3.78, 5.039, 20.02], [1.943, 7.314, 23.118], [3.654, 5.904, 17.752], [4.666, 1.196, 16.249], [8.945, 3.541, 21.732], [10.606, 10.026, 19.833], [5.734, 5.528, 14.973], [8.848, 4.921, 17.882], [6.878, 8.772, 18.433], [5.452, 0.815, 21.537], [8.944, 6.068, 21.531], [3.691, 8.462, 23.548], [7.038, 10.069, 19.948], [2.097, 7.791, 19.119], [5.932, 5.116, 17.442], [7.29, 3.523, 17.886], [1.944, 2.067, 23.122], [8.747, 6.102, 19.48], [5.443, 7.315, 23.12], [9.992, 8.254, 16.349], [10.648, 5.086, 19.788], [10.696, 4.652, 22.014], [3.694, 6.019, 23.49], [1.948, 6.063, 21.532], [10.692, 8.463, 23.545], [3.694, 9.9, 22.02], [0.441, 8.705, 18.356], [7.193, 6.022, 23.489], [7.194, 8.464, 23.546], [8.945, 0.82, 21.537], [2.306, 1.69, 19.466], [1.946, 3.534, 21.728], [8.087, -0.049, 17.84], [3.695, 3.213, 23.545], [3.695, 4.652, 22.015], [8.943, 7.318, 23.116], [5.446, 2.068, 23.119], [3.696, 0.771, 23.489], [9.12, 1.047, 19.316], [1.94, 0.814, 21.54], [5.015, 7.866, 18.625], [7.722, 3.504, 15.63], [7.194, 9.906, 22.022], [10.552, 3.742, 17.994], [0.691, 6.071, 17.39], [7.329, 2.189, 12.874], [8.944, 2.068, 23.123], [3.974, 10.02, 15.308], [10.748, 2.219, 19.479], [7.198, 0.773, 23.497], [8.904, 5.987, 15.446], [2.793, 0.855, 17.565], [2.128, 5.69, 19.178], [8.633, 0.304, 15.184], [5.683, 2.281, 17.587], [1.492, 0.158, 16.217], [5.323, -0.245, 17.807], [9.174, 7.886, 18.72], [3.132, 5.052, 15.344], [0.746, 9.708, 14.362], [8.173, 2.033, 14.682], [7.467, 5.068, 14.644], [0.702, 0.915, 13.515], [4.307, 7.555, 15.912], [1.974, 8.992, 16.903], [10.419, -0.024, 17.28], [2.123, 3.48, 15.013], [3.563, -0.258, 19.829], [2.813, 8.19, 13.75], [2.012, 3.672, 18.53], [8.762, 9.721, 16.417], [1.374, 1.602, 15.088], [9.047, 2.398, 17.671], [0.799, 3.868, 16.005], [9.602, 1.853, 13.405], [4.462, 5.773, 16.146], [10.346, 6.629, 15.96]]}, "run_times": ["melt and quench of 2 cells with the learned potential PET-MAD, 64 runs (168 atoms): 2,579 to 6,578 s each on 4 vCPUs (AMD EPYC, Intel Xeon).", "r²SCAN relaxation, 128 runs (168 atoms): 126 to 1,663 s each on 16 vCPUs (AMD EPYC, Intel Xeon).", "HSE06 single point, 4 runs (168 atoms): 616 to 1,709 s each on 16 vCPUs (AMD EPYC, Intel Xeon)."]}